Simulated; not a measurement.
{"material": "amorphous SiO₂/largely crystalline HfO₂ with an oxide layer of 50% B and 50% Ra", "family": "dipole layers between amorphous silica and largely crystalline hafnia", "design": {"dopant": "Ra", "codopant": "B", "share": 50}, "added_cations_1e14_per_cm2": {"B": 3.63, "Ra": 3.63}, "method": "Learned potentials made this structure. NEP89 quenched the two films, and PET-MAD relaxed them, and then, with every mass set to 25 u, melted the middle of the stack at 5000 K, held it at 3200 K for 4.5 ps, cooled it to 1400 K in 9 ps and then to 100 K, and relaxed it. r²SCAN at 500 eV (PAW, Γ point, dipole correction) then relaxed it for up to 12 steps, towards 0.12 eV/Å. Atoms tagged 0 stayed where the potentials put them, and those tagged 2 moved as one body. The undoped stacks' and crystalline oxides' values were calculated beforehand in the DFT code, with the same PAW files. A threshold shift is the vacuum step of a blank, which is the same stack with a layer of HfO₂, less this stack's.", "check_against_measurements": "This method missed its check: for six elements, differences between mean shifts were 0.32 V off, where 0.25 was allowed and predicting no change gives 0.44. That supports a large change's direction, and not its size. The other quantities are unchecked. No measured shift was compared for B. No measured shift was compared for Ra.", "limits": "There is no silicon channel, gate metal or fixed charge, and the layer was put at the interface by hand. The potentials have no explicit long-range electrostatics. PET-MAD's energies favour large dipoles more than r²SCAN's do, so it probably exaggerates differences between layers. The slab's free faces can set its gap. The melt's height is fixed by an assumed volume for each oxide, which the added thickness mostly repeats.", "note": "This is one small glass. Its step scatters from glass to glass by 0.6 to 1.2 V, depending on the layer, so only the mean of many is a prediction. A state's shares are as the DFT code divides it among the atoms, and another division would give other shares.", "zero_of_the_shifts": "The blank only adds HfO₂ to HfO₂, which should shift nothing, yet its vacuum step lies 0.26 ± 0.05 V from that of the stack with no layer, for an unknown cause. So the zero of these shifts is unsure by about that much, and those from the blank were mostly more negative than the measured ones.", "threshold_shift_of_all_cells_V": {"mean": -0.933, "standard_error": 0.08, "cells": 128, "mean_from_the_stack_with_no_layer": -0.669}, "r2SCAN": {"vacuum_step_hafnia_less_silica_eV": -0.073, "slab_gap_eV": 3.826, "highest_filled_state_shares": {"O": 0.92, "Si": 0.0, "Hf": 0.04, "B": 0.0, "Ra": 0.04}, "lowest_empty_state_shares": {"O": 0.63, "Si": 0.1, "Hf": 0.02, "B": 0.05, "Ra": 0.2}, "threshold_shift_V": -1.217, "largest_force_left_eV_per_angstrom": 0.105, "dopants": {"B": {"effective_coordination_number": 2.88, "oxygen_bond_angstrom": 1.375, "share_of_its_oxygens_on_Si": 0.58, "share_of_its_oxygens_on_Hf": 0.33}, "Ra": {"effective_coordination_number": 5.29, "oxygen_bond_angstrom": 2.772, "share_of_its_oxygens_on_Si": 0.45, "share_of_its_oxygens_on_Hf": 0.5}}, "Si_O_Si_bridges": 43, "oxygens_on_one_Si": 10, "O_O_bonds": 0}, "structure_from_the_learned_potentials": {"cell_angstrom": [10.5, 10.5, 29.0], "elements": "O Si O Si O O O Si Si Si Si O O O O O O O Si O O O O O O O O Si Si O O O Si Si Si Si O O O O O Si O Si Si O O Si O O O Si Si Si O O Si O O O O O O O O O O Si Si O O Si O O O Hf Hf O O O O Hf Hf O O Hf O O O Hf Hf O Hf O O O O O O Hf Hf Hf O Hf Hf O O O O O O O O O Hf Hf Hf O O O O Hf Hf O O O Hf O O Hf O Hf Hf O Hf O O O O Hf O O O O B Ra O B Ra B O Ra B O O Ra O O O O O O", "tags": "000111001000100001110011001000101100001100001110000111111100111110111110122111221122221221111121112222111211111111122221222222111121212122122222111111111111111111", "positions_angstrom": [[5.39, 8.342, 5.645], [2.246, 3.444, 5.729], [2.34, 6.485, 7.713], [0.813, 9.156, 10.893], [8.901, 5.388, 10.373], [6.072, 8.911, 12.919], [1.194, 2.421, 5.011], [0.856, 8.887, 6.227], [7.729, 4.419, 9.861], [4.861, 2.137, 6.343], [2.404, 6.354, 6.084], [0.125, 1.775, 7.336], [9.854, 9.287, 10.182], [1.341, 10.381, 5.79], [5.27, 7.155, 7.96], [6.27, 3.005, 6.355], [5.158, 4.375, 8.204], [4.372, 4.053, 12.213], [0.259, 3.901, 12.639], [4.926, 6.626, 12.102], [3.773, 2.955, 5.436], [7.704, 4.504, 8.239], [0.17, 2.398, 11.912], [1.245, 3.882, 13.864], [3.962, 6.274, 5.715], [1.108, 8.76, 7.825], [1.956, 8.313, 10.082], [6.443, 4.4, 7.208], [5.823, 9.786, 6.259], [7.312, 9.922, 5.67], [7.714, 0.312, 10.22], [1.628, 7.661, 5.489], [5.555, 5.168, 11.924], [8.005, 5.202, 13.794], [0.986, 2.712, 8.316], [5.941, 8.342, 8.816], [6.418, 5.698, 6.216], [5.719, 9.681, 7.887], [2.777, 2.343, 11.869], [1.394, 0.114, 11.286], [4.353, 1.982, 7.894], [0.433, 1.247, 5.833], [5.031, 0.62, 5.785], [8.786, 10.09, 6.222], [1.434, 1.707, 11.147], [5.196, 8.485, 10.284], [3.512, 8.759, 12.483], [1.553, 7.498, 8.726], [9.752, 8.802, 5.959], [9.444, 0.815, 5.371], [1.853, 4.984, 5.394], [2.157, 9.09, 13.261], [10.453, 5.158, 9.979], [5.028, 8.273, 11.918], [1.542, 1.871, 9.557], [9.26, 4.406, 13.197], [7.067, 1.728, 10.791], [5.716, 2.198, 9.984], [0.121, 3.906, 8.964], [8.699, 10.322, 7.838], [7.555, 8.348, 9.146], [6.336, 4.971, 10.529], [6.618, 4.848, 13.099], [0.387, 6.535, 9.294], [0.714, 4.879, 11.398], [2.088, 3.343, 7.328], [0.843, 8.549, 12.444], [8.478, 9.7, 9.322], [4.714, 3.046, 9.036], [8.097, 2.931, 10.357], [7.699, 5.111, 15.451], [5.295, 6.881, 6.359], [8.602, 2.497, 17.633], [7.862, 0.44, 23.985], [7.534, 9.19, 22.171], [4.775, 5.71, 19.849], [7.339, 0.334, 18.519], [0.89, 7.432, 20.358], [10.303, 0.445, 23.934], [5.005, 9.197, 21.975], [3.396, 5.837, 18.303], [2.298, 3.946, 18.506], [1.172, 3.94, 22.46], [2.611, 3.939, 23.987], [5.052, 7.445, 23.933], [9.008, 5.69, 23.56], [6.19, 2.21, 18.41], [7.862, 3.94, 23.989], [2.285, 2.19, 22.172], [10.153, 2.202, 19.86], [7.509, 7.368, 18.605], [3.417, 2.115, 18.24], [7.346, 3.964, 18.67], [6.06, 9.169, 18.22], [2.612, 0.439, 23.986], [3.599, 0.357, 19.986], [7.586, 0.637, 16.498], [0.914, 0.448, 20.274], [7.534, 2.192, 22.173], [3.756, 5.69, 23.561], [3.757, 9.189, 23.56], [6.422, 3.942, 22.461], [3.417, 9.004, 18.171], [10.031, 5.639, 19.851], [9.996, 9.209, 19.827], [2.284, 9.19, 22.172], [3.616, 7.46, 20.229], [6.184, 7.457, 20.24], [8.561, 9.134, 18.36], [8.888, 0.607, 19.817], [0.894, 2.164, 18.295], [6.195, 3.974, 20.335], [7.438, 7.399, 16.384], [1.999, 0.142, 13.903], [4.752, 2.136, 19.828], [1.171, 0.44, 22.461], [9.008, 2.191, 23.562], [10.303, 3.946, 23.93], [10.257, 2.198, 21.976], [8.923, 7.384, 20.078], [7.863, 7.44, 23.986], [1.172, 7.441, 22.458], [9.007, 9.19, 23.561], [2.612, 7.439, 23.984], [10.256, 9.2, 21.974], [10.255, 5.699, 21.975], [4.757, 9.157, 19.846], [8.247, 6.819, 14.127], [2.266, 0.252, 16.313], [2.167, 7.425, 18.8], [2.284, 5.689, 22.172], [2.168, 0.414, 18.51], [6.421, 7.44, 22.46], [6.13, 0.366, 20.265], [6.421, 0.44, 22.46], [8.884, 3.818, 19.979], [7.534, 5.69, 22.174], [10.303, 7.446, 23.931], [3.723, 3.934, 20.0], [3.757, 2.19, 23.562], [5.007, 2.196, 21.978], [5.052, 3.944, 23.933], [5.053, 0.442, 23.932], [5.005, 5.699, 21.976], [8.441, 1.736, 16.42], [3.418, 2.677, 14.899], [3.557, 3.606, 10.025], [3.571, 3.339, 11.36], [8.223, 10.479, 13.642], [7.798, 6.542, 15.45], [9.099, 2.034, 15.302], [4.937, 8.408, 15.93], [2.094, 10.078, 15.202], [2.202, 8.663, 14.902], [6.14, 5.65, 18.328], [10.32, 4.252, 16.12], [0.879, 5.75, 18.349], [0.904, 9.142, 18.394], [0.933, 3.948, 20.273], [6.855, 1.604, 12.344], [2.277, 3.978, 16.554], [8.648, 5.62, 18.257]]}, "structure_after_r2SCAN": {"cell_angstrom": [10.5, 10.5, 29.0], "elements": "O Si O Si O O O Si Si Si Si O O O O O O O Si O O O O O O O O Si Si O O O Si Si Si Si O O O O O Si O Si Si O O Si O O O Si Si Si O O Si O O O O O O O O O O Si Si O O Si O O O Hf Hf O O O O Hf Hf O O Hf O O O Hf Hf O Hf O O O O O O Hf Hf Hf O Hf Hf O O O O O O O O O Hf Hf Hf O O O O Hf Hf O O O Hf O O Hf O Hf Hf O Hf O O O O Hf O O O O B Ra O B Ra B O Ra B O O Ra O O O O O O", "tags": "000111001000100001110011001000101100001100001110000111111100111110111110122111221122221221111121112222111211111111122221222222111121212122122222111111111111111111", "positions_angstrom": [[5.39, 8.342, 5.645], [2.246, 3.444, 5.729], [2.34, 6.485, 7.713], [0.842, 9.112, 10.89], [8.941, 5.331, 10.392], [6.047, 8.829, 12.963], [1.194, 2.421, 5.011], [0.856, 8.887, 6.227], [7.782, 4.356, 9.855], [4.861, 2.137, 6.343], [2.404, 6.354, 6.084], [0.125, 1.775, 7.336], [9.872, 9.25, 10.181], [1.341, 10.381, 5.79], [5.27, 7.155, 7.96], [6.27, 3.005, 6.355], [5.158, 4.375, 8.204], [4.503, 3.922, 12.216], [0.499, 3.856, 12.544], [5.082, 6.5, 12.12], [3.773, 2.955, 5.436], [7.704, 4.504, 8.239], [0.353, 2.388, 11.782], [1.555, 3.805, 13.694], [3.962, 6.274, 5.715], [1.108, 8.76, 7.825], [1.98, 8.273, 10.072], [6.443, 4.4, 7.208], [5.823, 9.786, 6.259], [7.312, 9.922, 5.67], [7.731, 0.256, 10.228], [1.628, 7.661, 5.489], [5.69, 5.039, 11.948], [8.229, 4.972, 13.713], [0.986, 2.712, 8.316], [5.941, 8.342, 8.816], [6.418, 5.698, 6.216], [5.719, 9.681, 7.887], [2.974, 2.162, 11.768], [1.452, 0.056, 11.245], [4.353, 1.982, 7.894], [0.433, 1.247, 5.833], [5.031, 0.62, 5.785], [8.786, 10.09, 6.222], [1.581, 1.633, 11.068], [5.258, 8.414, 10.295], [3.515, 8.538, 12.308], [1.553, 7.498, 8.726], [9.752, 8.802, 5.959], [9.444, 0.815, 5.371], [1.853, 4.984, 5.394], [2.254, 8.842, 13.226], [10.494, 5.166, 9.976], [5.077, 8.141, 11.921], [1.634, 1.83, 9.477], [9.487, 4.238, 13.083], [7.076, 1.681, 10.784], [5.737, 2.162, 9.957], [0.121, 3.906, 8.964], [8.699, 10.322, 7.838], [7.569, 8.328, 9.098], [6.385, 4.88, 10.505], [6.807, 4.663, 13.05], [0.355, 6.546, 9.245], [0.85, 4.913, 11.326], [2.088, 3.343, 7.328], [0.857, 8.485, 12.426], [8.496, 9.668, 9.315], [4.736, 3.039, 9.039], [8.132, 2.849, 10.3], [8.103, 4.779, 15.362], [5.295, 6.881, 6.359], [8.986, 1.977, 17.381], [8.457, -0.135, 23.918], [8.129, 8.615, 22.105], [5.335, 5.135, 19.786], [7.892, -0.204, 18.439], [1.468, 6.862, 20.282], [10.898, -0.13, 23.867], [5.601, 8.621, 21.908], [3.944, 5.256, 18.266], [2.857, 3.382, 18.405], [1.767, 3.365, 22.394], [3.206, 3.364, 23.92], [5.648, 6.869, 23.867], [9.603, 5.115, 23.494], [6.733, 1.64, 18.383], [8.457, 3.365, 23.922], [2.88, 1.615, 22.106], [10.77, 1.644, 19.825], [8.035, 6.824, 18.539], [3.967, 1.553, 18.211], [7.896, 3.402, 18.582], [6.611, 8.661, 18.206], [3.207, -0.136, 23.92], [4.175, -0.198, 19.96], [7.901, 0.096, 16.344], [1.501, -0.123, 20.214], [8.129, 1.616, 22.106], [4.352, 5.114, 23.495], [4.353, 8.613, 23.493], [7.017, 3.366, 22.395], [3.963, 8.49, 18.137], [10.594, 5.093, 19.763], [10.559, 8.653, 19.734], [2.879, 8.615, 22.105], [4.186, 6.9, 20.158], [6.753, 6.889, 20.181], [9.114, 8.587, 18.276], [9.48, 0.086, 19.675], [1.424, 1.597, 18.213], [6.783, 3.403, 20.278], [7.766, 7.004, 16.388], [2.243, -0.134, 13.931], [5.311, 1.584, 19.789], [1.766, -0.135, 22.394], [9.603, 1.615, 23.495], [10.898, 3.37, 23.864], [10.852, 1.622, 21.91], [9.494, 6.838, 19.989], [8.458, 6.865, 23.919], [1.767, 6.865, 22.392], [9.602, 8.615, 23.494], [3.207, 6.863, 23.918], [10.851, 8.624, 21.908], [10.851, 5.124, 21.908], [5.324, 8.606, 19.802], [8.37, 6.597, 14.057], [2.905, -0.226, 16.262], [2.743, 6.862, 18.729], [2.879, 5.114, 22.105], [2.75, -0.137, 18.467], [7.017, 6.865, 22.394], [6.733, -0.197, 20.216], [7.016, -0.136, 22.393], [9.481, 3.234, 19.825], [8.13, 5.114, 22.108], [10.898, 6.87, 23.864], [4.292, 3.37, 19.94], [4.352, 1.614, 23.496], [5.602, 1.621, 21.911], [5.647, 3.369, 23.866], [5.648, -0.134, 23.866], [5.601, 5.124, 21.91], [8.717, 1.238, 16.195], [3.784, 2.287, 14.618], [3.604, 3.63, 10.034], [3.691, 3.254, 11.342], [8.383, 10.223, 13.387], [8.09, 6.209, 15.403], [9.262, 1.587, 15.027], [5.483, 8.456, 15.858], [2.476, 9.694, 15.172], [2.422, 8.306, 14.802], [6.688, 5.062, 18.275], [10.73, 3.745, 16.053], [1.421, 5.194, 18.268], [1.451, 8.584, 18.31], [1.519, 3.386, 20.212], [6.872, 1.543, 12.329], [2.78, 3.442, 16.471], [9.186, 5.094, 18.172]]}, "run_times": ["melt and quench of 2 cells with the learned potential PET-MAD, 64 runs (162 atoms): 3,363 to 5,382 s each on 4 vCPUs (AMD EPYC).", "r²SCAN relaxation, 128 runs (162 atoms): 277 to 1,927 s each on 16 vCPUs (AMD EPYC, Intel Xeon).", "HSE06 single point, 4 runs (162 atoms): 402 to 919 s each on 16 vCPUs (AMD EPYC, Intel Xeon)."]}